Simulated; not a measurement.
{"formula": "Sc3MnNi2", "space_group": "P4/mmm", "property": "magnetic ground state among collinear orders", "method": {"name": "r²SCAN", "program": "dft", "known_error": "On metals of V to Ni other than oxides and halides in our tests, it told rightly whether a magnet has a net moment or is an antiferromagnet in 82 of 96, made strong magnets' net moments 14% too large on average, and gave moments to 13 of 22 that have no magnetic order. Its competing phases and elements may have used any of our builds. Put on one zero, their energies agreed within 0.13 meV per atom in nine of ten, but about one magnetic run in fifty ended in another state."}, "notes": ["The moments are spins alone, and a site's is that within a sphere whose radius is about 0.4 of its atom's shortest bond.", "Plain r²SCAN's moments in the antiferromagnetic metals that we tested were about right where the measured ones are large, but 1 to 2 μB too high where those are about 2 μB or less. Plain r²SCAN also gives moments, small or large, to many metals that have no magnetic order."], "caution": "Some of these results are doubtful; see the notes after them.", "values": {"magnetic_order": "antiferromagnetic", "kind_of_order_is_decided_in_this_method": true, "net_moment_μB_per_formula_unit": 0.0, "site_moments_μB": {"Mn": [3.94, -3.94], "Ni": [0.24, -0.24]}, "list_of_orders": [{"order": "the ground state's order (spins opposed in half of the Mn–Mn pairs at 3.19 Å and none at 9.81 Å)", "energy_meV_per_magnetic_atom": -41}, {"order": "spins opposed in half of the Mn–Mn pairs at 3.19 Å and half at 9.81 Å", "energy_meV_per_magnetic_atom": -12.9}, {"order": "spins opposed in half of the Mn–Mn pairs at 3.19 Å and all at 9.81 Å", "energy_meV_per_magnetic_atom": -8.0}, {"order": "spins opposed in none of the Mn–Mn pairs at 3.19 Å and all at 9.81 Å", "energy_meV_per_magnetic_atom": -5.1}, {"order": "parallel spins", "energy_meV_per_magnetic_atom": 0}, {"order": "spins opposed in all of the Mn–Mn pairs at 3.19 Å and none at 9.81 Å", "energy_meV_per_magnetic_atom": 81}]}, "structure": {"cell": {"a": 3.198, "c": 9.871}, "sites": [["Sc", "1a", 0, 0, 0], ["Sc", "2g", 0, 0, 0.3111], ["Mn", "1d", 0.5, 0.5, 0.5], ["Ni", "2h", 0.5, 0.5, 0.1565]], "relaxed_in": "r²SCAN", "starting_structure": "a calculated one from the Alexandria database"}, "ground_state": {"method": "r²SCAN", "program": "dft", "energy_above_hull_meV_per_atom": 36}, "notes_on_the_results": {"notes": ["By their coarse meshes of k-points, the list's energies can be several meV off.", "Spins are opposed in half of the Mn–Mn pairs at 3.20 Å and in all at 4.52 Å. The spins form alternating (100) layers, 3.2 Å apart.", "This is the lowest state found from nine collinear starts. The list's distances and energies, per Mn, are from rougher runs with fewer k-points, on the structure relaxed from parallel spins. With the two compared states relaxed and with the full k-points, this state lies 59 meV per Mn below parallel spins. The list leaves out further states, from −4.0 up.", "In its magnetic order, a distortion strains the crystal by up to 0.9%, which is averaged out in the structure that is given."]}}